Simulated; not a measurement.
{"formula": "YZrIr", "space_group": "Pnma", "property": "Mössbauer parameters", "of": {"nucleus": "193Ir"}, "method": {"name": "r²SCAN", "program": "dft", "known_error": "These runs use's own PAW data, which differ from the ground state's."}, "notes": ["Spin–orbit coupling is left out, which can move the gradients at and beside Ir. In our tests it moved some heavy elements' by next to nothing, and Bi's in Bi₂Se₃ by over half."], "values": {"sites": {"Ir": {"isomer_shift_mm_per_s": 2.4, "quadrupole_splitting_mm_per_s": 4.25, "Vzz_1e21_V_per_m2": 26.7, "asymmetry": 0.45, "Vzz_axis": "at 16° to its shortest bond (to Zr)"}}}, "structure": {"cell": {"a": 7.062, "b": 4.589, "c": 8.288}, "sites": [["Y", "4c", 0.0133, 0.25, 0.1772], ["Zr", "4c", 0.1422, 0.25, 0.5769], ["Ir", "4c", 0.2706, 0.25, 0.9114]], "relaxed_in": "r²SCAN", "starting_structure": "a guess, made by putting other elements into another crystal's structure, and relaxing or resizing it with learned potentials"}, "ground_state": {"method": "r²SCAN", "program": "dft", "energy_above_hull_meV_per_atom": 0, "magnetic_order": "none"}, "notes_on_the_results": {"notes": ["The parameters are for atoms at rest. Velocities are for the γ ray of 73 keV. The splitting has the sign of eQVzz, for the ground level's tabulated quadrupole moment Q of +751 mb (Stone, IAEA, INDC(NDS)-0833, 2021).", "By Löwdin's projections in the DFT code, Ir's d orbitals hold 8.03 electrons, and dxy + dx²−y² − (dxz + dyz)/2 − dz² is −0.01, with z along the axis of Vzz. These counts move charge from anions to cations, so they compare only between sites with like neighbours, and to about 0.03 electron. A positive imbalance makes Vzz more positive, but uneven p orbitals, which aren't counted, often outweigh it.", "The isomer shift is against Ir metal, from the density at the nucleus by a straight line that is fitted to the measured shifts of 7 sites. So few sites make the known error itself unsure, and five of them are complex ions, which we calculated in salts of our own choice."]}, "run_times": {"this_property": ["r²SCAN single point with electric field gradients (12 atoms, 672 k-points): 70 s on 4 vCPUs (Intel Xeon).", "r²SCAN single point with electric field gradients on a coarser k-mesh as a check (12 atoms, 320 k-points): 20 s on 4 vCPUs (AMD EPYC).", "r²SCAN single point (12 atoms, 320 k-points): 44 s on 4 vCPUs (AMD EPYC).", "Together these used 8.9 vCPU-minutes."]}}